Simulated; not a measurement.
{"subject": "α-Ga₂O₃ with Mo on 6.25% of the Ga sites (2.6×10²¹ cm⁻³)", "series": ["Dopants on 6.25% of the Ga sites of α-Ga₂O₃ (2.6×10²¹ cm⁻³)", "Mo on Ga in α-Ga₂O₃"], "host": {"name": "α-Ga₂O₃", "space_group": "R-3c", "conventional_vectors_ang": {"a": [4.986, 0.0, 0.0], "b": [-2.493, 4.318, 0.0], "c": [0.0, 0.0, 13.444]}, "about": "Its lattice was relaxed beforehand in our DFT code, with r²SCAN.", "conduction_edge_at": "Γ", "valence_edge_at": "0.45 of the way from Γ to X"}, "cell": {"about": "One neutral dopant in a periodic cell with the undoped lattice, so the dopants form an ordered array, all of them substitutional, with no pairs, clusters or compensating defects. It doesn't show whether so much can be dissolved, or how much of it would be active in a real sample. In particular, one neutral dopant can't form a negative DX centre by taking another's electron.", "formula": "Ga15O24Mo", "nearest_dopants_apart_ang": 7.3, "vectors_ang": [[0.0, -5.757, -4.481], [-4.986, -2.878, 4.481], [-4.986, 2.878, -4.481]]}, "structure": {"method": "r²SCAN in VASP 6.6.1 (our patched build), on a k-mesh of 4×4×4, shifted off Γ, with our own optimiser. PBEsol first relaxed 7 starts with no symmetry in a cell of 80 atoms: the dopant on its site, with its neighbours moved out or in, with a bond broken in either of two ways, and shaken. r²SCAN then relaxed the lowest few there, each with the symmetry that it nearly had, and the best once more with no symmetry and a bond stretched. That search was repeated in a cell of 40 atoms, where free electrons cost more, and its best form, if new, was tried too. The lowest, and up to five others that might be lower at this concentration, were then relaxed in this cell. A form with less symmetry is taken only if it's lower by about 0.03 eV. In r²SCAN, a dopant whose valence differs from the replaced atom's began with a moment, and unless one is given lost it, or was lower without it. A hybrid's own relaxation, which wasn't run, might trap a carrier that this leaves free.", "known_error": "The search can miss a lower form for a dopant with two or more spare electrons. ", "site": "Ga site, beside 6 O", "point_group": "3", "keeps_the_site's_symmetry": true, "dopant's_move_ang": 0.05, "bonds_ang": ["O 2.059", "O 2.059", "O 2.059", "O 2.109", "O 2.109", "O 2.109"], "moment_bohr_magnetons": 3.0, "the_replaced_atom's_bonds_ang": ["O 1.927", "O 1.927", "O 1.927", "O 2.071", "O 2.071", "O 2.071"], "atoms_near_the_dopant_ang": ["Mo 0.000 0.000 0.000", "O -1.835 0.138 -0.923", "O 0.798 -1.658 -0.923", "O 1.037 1.520 -0.923", "O -0.766 -1.369 1.409", "O 1.569 0.021 1.409", "O -0.802 1.348 1.409", "Ga 0.000 0.000 2.829", "Ga -0.006 -2.919 0.531", "Ga 2.531 1.455 0.531", "Ga -2.525 1.465 0.531", "O -1.516 -2.870 -0.861", "O 3.244 0.122 -0.861", "O -1.728 2.748 -0.861", "Ga -2.511 -1.456 -1.716", "Ga 2.517 -1.447 -1.716", "Ga -0.005 2.903 -1.716", "O 1.734 -0.137 -3.114", "O -0.749 1.570 -3.114", "O -0.985 -1.434 -3.114", "Ga -2.512 -1.434 2.186", "Ga 2.498 -1.459 2.186", "Ga 0.014 2.893 2.186"]}, "lattice_strain": {"method": "r²SCAN in VASP 6.6.1 (our patched build): the doped cell's stress, less the undoped cell's and corrected for the plane waves' cutoff and the forces left on its atoms, over the host's stiffness. This is the strain that would free the cell, to first order, averaged over the dopant's orientations. It includes the free carriers' own effect. The bands below are at the undoped lattice, and the gap's further change is the undoped host's under this strain, in r²SCAN.", "known_error": "Against measured lattices, for 17 dopants in Si, Ge, diamond, GaAs, GaSb and two oxides, the median error in the strain over the dopants' density was 0.25 Å³, or 9%, with every sign right, which passed our check. In those oxides, Nb's in SrTiO₃ was 1% too large, and Sn's in In₂O₃ 37% too small. It has no layered host.", "mean_linear_strain_percent": 0.557, "by_axis_percent": {"across c": 0.58, "along c": 0.509}, "linear_strain_over_the_dopants'_density_ang3": 2.15, "gap's_further_change_eV": -0.188}, "bands": {"method": "Each method is a self-consistent run in VASP 6.6.1 (our patched build) on the structure above, with a Gaussian smearing of 0.08 eV and no spin–orbit coupling. Our own script unfolds its orbitals by projecting them on the host's Bloch states. A doped cell's band edge is where most of the weight of the host's edge state has gone, so the dopant's own states may lie in the gap beyond it. Where the dopant splits degenerate states, an edge or valley is the mean of those that fold onto one k-point of the cell. Changes are from the same cell with no dopant, and an edge's own shift is against the mean potential at the cores of the host's atoms beyond the dopant's neighbours. A share on an atom is that of the weight within all the atoms' spheres. Carriers count as free where over half of their orbital (or 35%, if that gives a whole number of them) lies on the host's few states nearest the edge, or nearly all on its nearest dozen, and the edge itself holds some. Two filled orbitals that share one such state evenly count as one. The plane waves reach 430 eV, with the PAW files Ga_d_GW, Mo_sv and O_GW. The array folds host states near the conduction edge onto each other, and the dopant's self-consistent potential mixes them. The scattering potential is the root-mean-square matrix element between those that first become nearly level, about 1.91 eV from the edge and 0.86 Å⁻¹ apart, times the cell's volume. Where a second band is nearly level at the same wavevector, the mean includes the element with it too, which may be zero by symmetry. In the Born approximation the rate of scattering between them goes as its square. It isn't a mobility, and says nothing of scattering between other states. It's left out where the dopant mixes them strongly with further levels. Levels are from the doped cell's valence edge, and their ranges are over the k-points that were run. The dopant's own are the states with over a quarter of their weight on it, within the energies that were looked at.", "known_error": "Which of a dopant's carriers are bound, and its own levels, weren't checked against measurements, and one dopant in a cell can't be a mixture of charge states. Mo on 6.25% of In₂O₃'s In sites has no free electrons here in HSE06, though measured Mo-doped films have 2 to 5×10²⁰ cm⁻³. In our tests on F in ZnO and Al in Si, a cutoff of 620 eV with finer grids moved the meta-GGAs' change of gap, Fermi level and mass by at most 1%. For Al in 54 atoms of Si, a finer k-mesh moved HSE06's by 3%, 1% and under 1%. The array's shape matters. For 147 dopants in two shapes of cell, scaled to one concentration, r²SCAN's change of gap differed by a median of 0.012 eV (28% of it), and for one in ten by over 0.04 eV, or more than its own size. ", "HSE06, a screened hybrid": {"k_mesh": "3×3×3, through Γ", "spin": "It was started with a moment, and the array's moments are all parallel. An edge's level is the two spins' mean.", "outcome": "It gives no free carriers.", "moment_bohr_magnetons": {"cell": 3.0, "in_the_dopant's_sphere": 2.52, "in_its_neighbours'": 0.1}, "undoped_gap_eV": 4.616, "gap_change_eV": 0.292, "conduction_edge": {"shift_eV": 0.207, "weight_kept_percent": 95, "on_the_dopant_percent": 1.1, "minority_spin_over_majority_eV": 0.046}, "valence_edge": {"shift_eV": -0.085, "weight_kept_percent": 94, "on_the_dopant_percent": 0.3, "minority_spin_over_majority_eV": 0.032}, "gap_between_the_cell's_filled_and_empty_bands_at_the_k_points_run_eV": 1.971, "conduction_band_at_the_level_that_one_electron_for_each_dopant_would_reach": {"slope_over_the_undoped_band's": 0.9, "with_only_the_seven_nearest_put_down_to_the_array": 0.88, "with_the_array's_own_slowing": 0.86, "weight_kept_percent": 84, "on_the_dopant_percent": 8.6, "mostly_in_its_shell": "d", "on_the_replaced_atom_when_undoped_percent": 3.2}, "scattering_potential_for_electrons_eV_ang3": 13.0, "impurity_bands_in_the_gap": [{"spin": "majority", "mean_eV": 2.78, "range_eV": [2.72, 2.91], "filled_percent": 100, "on_the_dopant_percent": 78, "on_its_neighbours_percent": 14, "can_hold_electrons": 3}], "dopant's_own_levels": [{"shell": "d", "lies": "in the gap", "spin": "majority", "mean_eV": 2.78, "range_eV": [2.72, 2.91], "filled_percent": 100, "on_the_dopant_percent": 78}, {"shell": "d", "lies": "in the conduction band", "spin": "minority", "mean_eV": 6.96, "range_eV": [6.7, 7.15], "filled_percent": 0, "on_the_dopant_percent": 78}, {"shell": "d", "lies": "in the conduction band", "spin": "majority", "mean_eV": 8.27, "range_eV": [8.07, 8.46], "filled_percent": 0, "on_the_dopant_percent": 39}], "energies_looked_at_eV": [-1.1, 8.4], "notes": ["The cell's own gap is narrower than that between these edges, since other states lie between them."]}, "r²SCAN, a meta-GGA": {"k_mesh": "6×6×6, shifted off Γ", "spin": "It was started with a moment, and the array's moments are all parallel. An edge's level is the two spins' mean.", "outcome": "It gives no free carriers.", "moment_bohr_magnetons": {"cell": 3.0, "in_the_dopant's_sphere": 2.48, "in_its_neighbours'": 0.14}, "undoped_gap_eV": 3.513, "gap_change_eV": 0.287, "conduction_edge": {"shift_eV": 0.208, "weight_kept_percent": 94, "on_the_dopant_percent": 1.1, "minority_spin_over_majority_eV": 0.05}, "valence_edge": {"shift_eV": -0.079, "weight_kept_percent": 94, "on_the_dopant_percent": 0.3, "minority_spin_over_majority_eV": 0.027}, "gap_between_the_cell's_filled_and_empty_bands_at_the_k_points_run_eV": 0.827, "conduction_band_at_the_level_that_one_electron_for_each_dopant_would_reach": {"slope_over_the_undoped_band's": 0.86, "with_only_the_seven_nearest_put_down_to_the_array": 0.85, "with_the_array's_own_slowing": 0.82, "weight_kept_percent": 79, "on_the_dopant_percent": 12.0, "mostly_in_its_shell": "d", "on_the_replaced_atom_when_undoped_percent": 3.2}, "impurity_bands_in_the_gap": [{"spin": "majority", "mean_eV": 2.82, "range_eV": [2.76, 2.95], "filled_percent": 100, "on_the_dopant_percent": 79, "on_its_neighbours_percent": 13, "can_hold_electrons": 3}], "dopant's_own_levels": [{"shell": "d", "lies": "in the gap", "spin": "majority", "mean_eV": 2.82, "range_eV": [2.76, 2.95], "filled_percent": 100, "on_the_dopant_percent": 79}, {"shell": "d", "lies": "in the conduction band", "spin": "minority", "mean_eV": 5.7, "range_eV": [5.47, 6.0], "filled_percent": 0, "on_the_dopant_percent": 76}, {"shell": "d", "lies": "in the conduction band", "spin": "majority", "mean_eV": 6.91, "range_eV": [6.58, 7.28], "filled_percent": 0, "on_the_dopant_percent": 41}], "energies_looked_at_eV": [-1.1, 7.3], "notes": ["The cell's own gap is narrower than that between these edges, since other states lie between them."]}, "TASK, a meta-GGA made for band gaps": {"k_mesh": "6×6×6, shifted off Γ", "spin": "It was started with a moment, and the array's moments are all parallel. An edge's level is the two spins' mean.", "outcome": "It gives no free carriers.", "moment_bohr_magnetons": {"cell": 3.0, "in_the_dopant's_sphere": 2.61, "in_its_neighbours'": 0.01}, "undoped_gap_eV": 4.581, "gap_change_eV": 0.28, "conduction_edge": {"shift_eV": 0.197, "weight_kept_percent": 94, "on_the_dopant_percent": 1.0, "minority_spin_over_majority_eV": 0.08}, "valence_edge": {"shift_eV": -0.083, "weight_kept_percent": 94, "on_the_dopant_percent": 0.3, "minority_spin_over_majority_eV": 0.02}, "gap_between_the_cell's_filled_and_empty_bands_at_the_k_points_run_eV": 1.698, "impurity_bands_in_the_gap": [{"spin": "majority", "mean_eV": 3.01, "range_eV": [2.95, 3.12], "filled_percent": 100, "on_the_dopant_percent": 79, "on_its_neighbours_percent": 13, "can_hold_electrons": 3}], "dopant's_own_levels": [{"shell": "d", "lies": "in the gap", "spin": "majority", "mean_eV": 3.01, "range_eV": [2.95, 3.12], "filled_percent": 100, "on_the_dopant_percent": 79}, {"shell": "d", "lies": "in the conduction band", "spin": "minority", "mean_eV": 6.57, "range_eV": [6.38, 6.82], "filled_percent": 0, "on_the_dopant_percent": 78}, {"shell": "d", "lies": "in the conduction band", "spin": "majority", "mean_eV": 7.14, "range_eV": [6.8, 7.59], "filled_percent": 0, "on_the_dopant_percent": 54}], "energies_looked_at_eV": [-1.1, 8.4], "notes": ["The cell's own gap is narrower than that between these edges, since other states lie between them."]}, "LAK, a meta-GGA made for gaps and bonding": {"k_mesh": "6×6×6, shifted off Γ", "spin": "It was started with a moment, and the array's moments are all parallel. An edge's level is the two spins' mean.", "outcome": "It gives no free carriers.", "moment_bohr_magnetons": {"cell": 3.0, "in_the_dopant's_sphere": 2.51, "in_its_neighbours'": 0.14}, "undoped_gap_eV": 3.833, "gap_change_eV": 0.292, "conduction_edge": {"shift_eV": 0.213, "weight_kept_percent": 94, "on_the_dopant_percent": 1.1, "minority_spin_over_majority_eV": 0.053}, "valence_edge": {"shift_eV": -0.078, "weight_kept_percent": 94, "on_the_dopant_percent": 0.3, "minority_spin_over_majority_eV": 0.026}, "gap_between_the_cell's_filled_and_empty_bands_at_the_k_points_run_eV": 1.238, "conduction_band_at_the_level_that_one_electron_for_each_dopant_would_reach": {"slope_over_the_undoped_band's": 0.83, "with_only_the_seven_nearest_put_down_to_the_array": 0.81, "with_the_array's_own_slowing": 0.79, "weight_kept_percent": 75, "on_the_dopant_percent": 14.0, "mostly_in_its_shell": "d", "on_the_replaced_atom_when_undoped_percent": 3.3}, "impurity_bands_in_the_gap": [{"spin": "majority", "mean_eV": 2.74, "range_eV": [2.67, 2.86], "filled_percent": 100, "on_the_dopant_percent": 79, "on_its_neighbours_percent": 13, "can_hold_electrons": 3}], "dopant's_own_levels": [{"shell": "d", "lies": "in the gap", "spin": "majority", "mean_eV": 2.74, "range_eV": [2.67, 2.86], "filled_percent": 100, "on_the_dopant_percent": 79}, {"shell": "d", "lies": "in the conduction band", "spin": "minority", "mean_eV": 5.96, "range_eV": [5.72, 6.15], "filled_percent": 0, "on_the_dopant_percent": 78}, {"shell": "d", "lies": "in the conduction band", "spin": "majority", "mean_eV": 7.12, "range_eV": [6.81, 7.55], "filled_percent": 0, "on_the_dopant_percent": 45}], "energies_looked_at_eV": [-1.1, 7.6], "notes": ["The cell's own gap is narrower than that between these edges, since other states lie between them."]}, "agreement": "The methods agree on the number of free carriers. At the undoped lattice the gap widens in HSE06, r²SCAN, TASK and LAK."}, "run_times": ["PBEsol relaxation of a doped cell in VASP, 7 runs (80 atoms): 388 to 1,801 s each on 16 vCPUs (AMD EPYC, Intel Xeon).", "r²SCAN relaxation of a doped cell in VASP, 7 runs (40 to 80 atoms): 782 to 7,517 s each on 32 vCPUs (AMD EPYC, Intel Xeon).", "PBEsol relaxation of a doped cell in VASP, 7 runs (40 atoms): 153 to 638 s each on 8 vCPUs (AMD EPYC, Intel Xeon).", "r²SCAN stress of the doped cell in VASP (40 atoms): 1,155 s on 32 vCPUs (AMD EPYC).", "r²SCAN stress of the undoped cell in VASP (40 atoms): 767 s on 16 vCPUs (AMD EPYC).", "r²SCAN bands of the doped cell in VASP (40 atoms): 1,001 s on 32 vCPUs (Intel Xeon).", "r²SCAN bands of the undoped cell in VASP (40 atoms): 551 s on 16 vCPUs (Intel Xeon).", "TASK bands of the doped cell in VASP (40 atoms): 1,820 s on 32 vCPUs (AMD EPYC).", "TASK bands of the undoped cell in VASP (40 atoms): 724 s on 16 vCPUs (AMD EPYC).", "LAK bands of the doped cell in VASP (40 atoms): 1,091 s on 32 vCPUs (AMD EPYC).", "LAK bands of the undoped cell in VASP (40 atoms): 763 s on 16 vCPUs (AMD EPYC).", "HSE06 bands of the doped cell in VASP (40 atoms): 12,528 s on 32 vCPUs (AMD EPYC).", "HSE06 bands of the undoped cell in VASP (40 atoms): 5,121 s on 32 vCPUs (AMD EPYC)."]}